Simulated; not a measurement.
{"formula": "BaCl2·H2O", "space_group": "Pnma", "property": "doping limits", "method": {"name": "r²SCAN supercells of the charged native defects, at one k-point, corrected for their size, and set against HSE06's band edges", "program": "VASP 6.6.1, with our DFT code for the band edges and the permittivity, and pydefect 0.10.1 for the correction", "known_error": "Where two crystals' limits differed by 0.75 eV or more, the one with the lower value had reached the higher measured carrier density in 26 of 26 p-type pairs, mostly against three oxides, and 36 of 47 n-type ones, and in wide gaps the limits can be too hopeful by 0.7 eV or more."}, "notes": ["The limits are from vacancies of Ba, O, H and Cl; interstitial Ba, O, H and Cl; the antisites O on Ba, O on H, Cl on O, Cl on Ba, Cl on H, Ba on O, Ba on Cl, H on O, O on Cl and H on Ba. Net charges are in brackets, with any spin. With its electrons paired, each is taken at its usual charges, or, if it has none, at growing charges of both signs, up to one that is too great for it, and beyond 4 only as far as its ions' full charges lead. Unpaired electrons are tried where one of those states has a level for them. A listed state needn't be the defect's stable one anywhere in the gap, and at a high charge may include carriers that the host traps beside it. The supercell has 72 atoms, and its images lie 10.2 Å apart. There, at one mean-value k-point, away from Γ, VASP relaxed 104 defect structures with PBEsol, and then, with r²SCAN, each defect's best at each charge that it held. A relaxation stops, often at its first step in the second functional, once it is predicted to gain under 4 meV more in the first or 8 meV in the second, and that gain is counted. One that runs out of steps may have up to 50 meV left. The size correction (after Kumagai and Oba) uses a static permittivity of 7.0 to 11.5 by axis.", "A limit is the Fermi level at which the first of these native defects costs nothing, and says nothing of whether a dopant dissolves or is shallow. The growth may be as rich in Cl as the element is at 0 K, and isn't limited by the hot gas.", "The remaining notes are on the crystal's structure and ground state.", "The gap in r²SCAN is typically 20 to 30% too narrow, by our tests."], "caution": "Some of these results are doubtful; see the notes after them.", "values": {"host_band_gap_eV": 6.62, "p_type_limit_above_valence_band_eV": 0.84, "n_type_limit_below_conduction_band_eV": null, "growth_for_these_limits": "the best for each doping", "are_only_lower_bounds": true}, "structure": {"cell": {"a": 11, "b": 4.515, "c": 9.124}, "sites": [["Ba", "4c", 0.1916, 0.25, 0.1013], ["O", "4c", 0.1535, 0.25, 0.5912], ["H", "4c", 0.0824, 0.25, 0.6551], ["H", "4c", 0.1185, 0.25, 0.494], ["Cl", "4c", 0.3783, 0.25, 0.8297], ["Cl", "4c", 0.3967, 0.25, 0.377]], "relaxed_in": "r²SCAN", "starting_structure": "a calculated one from the Materials Project"}, "ground_state": {"method": "r²SCAN", "program": "our DFT code", "energy_above_hull_meV_per_atom": 1, "magnetic_order": "none"}, "notes_on_the_results": {"notes": ["Aligned by the mean electrostatic potential, HSE06's valence-band top lies 0.56 eV below r²SCAN's, and its conduction-band bottom 0.16 eV above r²SCAN's, whose gap is 5.89 eV with the supercell's settings. The chemical potentials are bounded by the crystal's competing phases, calculated in our DFT code with r²SCAN at 0 K, and by H₂ and O₂ at 1000 K and 1 bar, with free energies from CODATA and the NIST-JANAF tables. Any lower form of its own formula is ignored. These energies put the crystal 1 meV per atom above its competing phases of other formulas, which is within the functional's error, so it is taken as level with them, which narrows the chemical potentials' range or fixes them.", "p-type limit: 0.84 eV, counted from the valence-band top into the gap. With the Fermi level there, the Cl vacancy (+) and interstitial H (+) cost nothing. This is with chemical potentials, counted from the elements at 0 K, of −7.76 eV for Ba, −1.10 eV for O, −1.04 eV for H and −0.55 eV for Cl, in equilibrium with O₂ gas at 1000 K and 1 bar, solid BaCl₂ from the Materials Project and solid BaCl₂·2H₂O from the Materials Project.", "In that growth, with the Fermi level at the valence-band top, the formation energies, in the order in which the donors would pin it, are −0.84 eV for the Cl vacancy (+), −0.84 eV for interstitial H (+), −1.31 eV for the O vacancy (2+), −0.10 eV for Cl on O (+), 0.10 eV for interstitial Cl (+), 1.11 eV for Cl on H (2+), 1.62 eV for Ba on O (2+), 2.27 eV for Cl on Ba (2+, spin 1/2), 1.36 eV for Cl on H (+, spin 1/2), 1.53 eV for H on O (+), 2.25 eV for the O vacancy (+, spin 1/2), 2.30 eV for O on H (+), 2.68 eV for Cl on Ba (+), 6.71 eV for Ba on O (+, spin 1/2) and 8.82 eV for Ba on Cl (+). For interstitial Ba (2+), O on Ba (2+), O on Ba (4+), Cl on Ba (3+), Ba on O (4+), Ba on Cl (3+) and Ba on Cl (2+) there is only a rough estimate from PBEsol, by which each would pin the Fermi level later. Around the Cl vacancy (+), its 3 nearest H (at first 3.04 to 3.24 Å away) move by under 0.05 Å on average, its 4 nearest Ba (at first 3.20 to 3.38 Å away) move by 0.1 to 0.4 Å outwards, and its 3 nearest O (at first 3.31 to 3.49 Å away) move about 0.05 Å inwards.", "n-type limit: not settled, since the atoms didn't settle around one form of O on Cl (−) and Cl on Ba (3−) and the whole cell rearranged around one form of O on H (3−) and one form of Cl on H (2−), which might pin first. The structures that did settle put it at 2.58 eV or more, counted from the conduction-band bottom into the gap. With the Fermi level at that value, the H vacancy (−) and the Ba vacancy (2−) cost nothing. This is with chemical potentials, counted from the elements at 0 K, of −5.21 eV for Ba, −1.76 eV for O, −0.71 eV for H and −1.82 eV for Cl, in equilibrium with H₂ gas at 1000 K and 1 bar, solid BaCl₂ from the Materials Project, solid BaCl₂·2H₂O from the Materials Project and solid Ba(OH)Cl·2H₂O from the Materials Project.", "In that growth, with the Fermi level at the conduction-band bottom, the formation energies, in the order in which the acceptors would pin it, are −2.58 eV for the H vacancy (−), −5.16 eV for the Ba vacancy (2−), −4.87 eV for interstitial O (2−), −4.12 eV for Cl on H (2−), −4.90 eV for O on H (3−), −1.57 eV for interstitial Cl (−), −4.48 eV for O on Ba (3−, spin 1/2), −1.32 eV for O on Cl (−), −2.62 eV for Cl on Ba (2−, spin 1/2), −2.51 eV for O on H (2−, spin 1/2), −2.21 eV for H on Ba (2−, spin 1/2), −2.12 eV for O on Ba (2−), −0.98 eV for interstitial H (−), −0.79 eV for H on Ba (−), −0.66 eV for interstitial O (−, spin 1/2), −0.25 eV for Cl on H (−, spin 1/2), −0.08 eV for O on H (−), 0.91 eV for the Ba vacancy (−, spin 1/2), 1.46 eV for Cl on Ba (−), 2.11 eV for the Cl vacancy (−), 2.18 eV for O on Ba (−, spin 1/2) and 10.71 eV for Ba on Cl (2−, spin 1/2). For a lower form of O on Ba (2−), O on Ba (4−), Cl on H (4−), Ba on O (2−), Ba on O (4−), Ba on Cl (−) and Ba on Cl (3−) there is only a rough estimate from PBEsol, by which each would pin the Fermi level later. Around the H vacancy (−), one H atom nearby moves 1.1 Å, to lie between two empty sites, and then has 1 O at 0.96 Å.", "HSE06 often falls short in a gap this wide. DD-RSH-CAM, a hybrid whose exact exchange follows the crystal's screening in r²SCAN, puts the band edges 8.6 eV apart, by our DFT code and without spin–orbit coupling. In oxides that is often 0.5 eV or more too wide. With its edges in place of HSE06's, the same defects would give a p-type limit of 2.15 eV. In our tests on four oxides and nitrides, published n-type limits lay within about 0.2 eV of DD-RSH-CAM's, and three p-type ones between the two hybrids'.", "O on H (3+), O on H (2+), Cl on H (4+) and Cl on H (3+) are left out, since each doesn't hold that charge here, and takes electrons from the valence band or from distant atoms. Whether a defect holds a charge was tested only in PBEsol or r²SCAN, so a state that is left out might be held with the Fermi level between r²SCAN's band edge and HSE06's. One of the runs for O on Ba (4−) gave no usable energy, so a cheaper form may have been missed. A hole or an electron in a wide orbital that is made of a band's own states is taken to move with that band's edge from r²SCAN to HSE06. The formation energies above include that change, which is 0.56 eV for the Ba vacancy (−, spin 1/2).", "A self-trapped hole in the perfect crystal, which isn't counted here, costs nothing with the Fermi level 1.04 eV above the valence-band top, so by this method it pins the Fermi level there first.", "A separate study of interstitial H found a state at a charge of +1 that isn't counted here. In the same growth it would put the p-type limit at 1.02 eV, so the one that is given may be too hopeful."]}, "run_times": {"this_property": ["Our DFT code, r²SCAN single point (24 atoms, 24 k-points): 13 s on 4 vCPUs (AMD EPYC).", "Our DFT code, HSE06 single point with band energies (24 atoms, 12 k-points, bands at 2 k-points): 88 s on 16 vCPUs (AMD EPYC).", "Our DFT code, r²SCAN single point with band energies (24 atoms, 48 k-points, bands at 4 k-points): 22 s on 4 vCPUs (AMD EPYC).", "Our DFT code, r²SCAN DFPT Γ-point phonons, permittivity and Born charges with their ground state (24 atoms, 24 k-points, further k-points of its own for the field's response): 49 s on 16 vCPUs (AMD EPYC).", "pydefect, finite-size charge corrections, 143 runs: 2 to 4 s each on 4 vCPUs (AMD EPYC), summing to 5.5 min.", "Our DFT code, r²SCAN DFPT permittivity and Born charges with their ground state (24 atoms, 24 k-points, further k-points of its own for the field's response): 16 s on 16 vCPUs (AMD EPYC).", "Our DFT code, RPA@r²SCAN dielectric matrix at one q-point with its ground state (24 atoms, 2 k-points, 1,890 empty bands, 150 eV screening cutoff): 90 s on 16 vCPUs (AMD EPYC).", "Our DFT code, DD-RSH-CAM single point (24 atoms, 12 k-points): 78 s on 16 vCPUs (AMD EPYC).", "Our DFT code, DD-RSH-CAM's screened stand-in single point with band energies (24 atoms, 12 k-points, bands at 2 k-points): 1.7 min on 16 vCPUs (Intel Xeon).", "Its runs, timed or not, include those on the perfect crystal, and any on an element, but not those behind its hull of competing phases."]}}